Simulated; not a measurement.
{"formula": "Sr2PtO4", "space_group": "I4_1/acd", "property": "spin–orbit splittings at the band edges", "method": {"name": "r²SCAN with spin–orbit coupling", "program": "dft", "known_error": "In our tests on 11 semiconductors with no atom heavier than tellurium, r²SCAN's split-off energies were typically 5% under the measured ones (in Carrier and Wei, arXiv:cond-mat/0403409), while its gaps are usually too narrow, and its spin splittings have had only one test against measurement (Sakano et al., arXiv:1205.3005)."}, "notes": ["The bands, and so the gap, were made self-consistent with spin–orbit coupling, with no atom moved.", "The crystal has an inversion, which with time reversal keeps every level twofold, so no band's spins are split.", "Coordinates of k are in the reciprocal axes of the conventional cell."], "caution": "The crystal's structure or ground state is in some doubt; see the notes after the results.", "values": {"r²SCAN_gap_without_the_coupling_eV": 0.92, "r²SCAN_gap_with_the_coupling_eV": 0.82, "valence_top_at": "Γ", "conduction_bottom_at": "zone-boundary point k = (0, 0, 1)", "valence_spin_splitting_meV": 0, "valence_spin_splitting_coefficient_α_eV_Å": 0, "conduction_spin_splitting_meV": 0, "conduction_spin_splitting_coefficient_α_eV_Å": 0}, "structure": {"origin_choice": 2, "cell": {"a": 5.494, "c": 26.05}, "sites": [["Sr", "16d", 0, 0.25, 0.0499], ["Pt", "8a", 0, 0.25, 0.375], ["O", "16d", 0, 0.25, 0.2955], ["O", "16f", 0.1855, 0.4355, 0.125]], "relaxed_in": "r²SCAN", "starting_structure": "a calculated one from the Alexandria database"}, "ground_state": {"method": "r²SCAN", "program": "dft", "energy_above_hull_meV_per_atom": 12, "magnetic_order": "none"}, "notes_on_the_results": {"notes": ["Without the coupling, neither edge is a threefold level that lies clear of the other bands, so no split-off energy is given.", "The remaining notes are on the crystal's structure and ground state.", "In our tests on compounds of Rh, Ir, Pd, Pt or Au with oxygen or a halogen, so narrow a gap in r²SCAN was typically 45 to 65% narrower than HSE06's, which may itself be too wide."]}, "run_times": {"this_property": ["r²SCAN+SOC single point with band energies (28 atoms, 49 k-points, with a search for the band edges over many further k-points): 29 s on 16 vCPUs (AMD EPYC)."]}}